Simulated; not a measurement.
{"formula": "ZnTe", "space_group": "P6_3mc", "property": "point defect", "of": {"defect": "Zn on Te's site", "site": ["Te", "2b", "1/3", "2/3", 0.2184]}, "method": {"name": "r²SCAN+rVV10 supercell at one k-point, searched from several starting structures in PBEsol, corrected for its size, and set against HSE06's band edges", "program": "VASP 6.6.1, with our DFT code for the band edges and the permittivity, and pydefect 0.10.1 for the correction"}, "notes": ["Charges from +2 to −4 were calculated, in a supercell of 112 atoms whose images lie 11.4 Å apart. There, at one mean-value k-point, away from Γ, VASP relaxed 23 defect structures with PBEsol, and then, with r²SCAN+rVV10, the best at each charge that the defect held. A relaxation stops, often at its first step in the second functional, once it is predicted to gain under 4 meV more in the first or 8 meV in the second, and that gain is counted. One that runs out of steps may have up to 50 meV left. The size correction (after Kumagai and Oba) uses a static permittivity of 10.2 to 10.3 by axis. Of three sites it is on the one that is lowest at a charge of −4, by 0.01 and 0.11 eV in PBEsol. Its other charges were started only there, and on another site its levels may differ. Of the four sites that Te has, only three were calculated.", "The remaining notes are on the crystal's structure and ground state.", "A crystal with this formula and space group has been made, but this one began from another, predicted structure, and needn't have the same arrangement of atoms.", "The gap in r²SCAN+rVV10 is typically 20 to 30% too narrow, by our tests.", "With spin–orbit coupling a gap in r²SCAN+rVV10 is usually too narrow, so it needn't be nearer the real one than the gap without."], "caution": "Some of these results are doubtful; see the notes after them.", "structure": {"cell": {"a": 4.297, "c": 28.127}, "sites": [["Zn", "2a", 0, 0, 0], ["Zn", "2b", "1/3", "2/3", 0.1248], ["Zn", "2b", "1/3", "2/3", 0.3752], ["Zn", "2b", "1/3", "2/3", 0.7499], ["Te", "2a", 0, 0, 0.0936], ["Te", "2b", "1/3", "2/3", 0.2184], ["Te", "2b", "1/3", "2/3", 0.4687], ["Te", "2b", "1/3", "2/3", 0.8438]], "relaxed_in": "r²SCAN+rVV10", "starting_structure": "a guess, made by putting other elements into another crystal's structure, and relaxing or resizing it with learned potentials"}, "values": {"host_band_gap_eV": 2.33, "stable_charges": [2, 1, 0, -1, -2], "transition_levels": [{"charges": "+2/+1", "above_valence_band_eV": 0.62, "below_conduction_band_eV": 1.71}, {"charges": "+1/0", "above_valence_band_eV": 0.69, "below_conduction_band_eV": 1.64}, {"charges": "0/-1", "above_valence_band_eV": 1.41, "below_conduction_band_eV": 0.92}, {"charges": "-1/-2", "above_valence_band_eV": 1.82, "below_conduction_band_eV": 0.51}], "formation_energy_with_fermi_level_at_valence_band_top_eV": {"+2": 1.22, "+1": 1.84, "0": 2.53, "-1": 3.94, "-2": 5.75, "-3": 8.55, "-4": 11.32}, "formation_energy_with_fermi_level_in_mid_gap_eV": 2.53, "growth_for_these_energies": {"favours_the_defect": "most", "chemical_potentials_from_elements_at_0_K_eV": {"Zn": 0.0, "Te": -1.06}, "in_equilibrium_with": ["elemental Zn"]}, "opposite_growth": {"chemical_potentials_from_elements_at_0_K_eV": {"Zn": -1.06, "Te": 0.0}, "in_equilibrium_with": ["elemental Te"], "adds_to_formation_energy_eV": 2.13}, "unpaired_electrons": {"+2": 0, "+1": 1, "0": 0, "-1": 1, "-2": 0}, "capture_of_a_carrier": {"charge_before": -1, "captures": "hole", "zero_phonon_line_eV": 1.41, "relaxation_energy_eV": 0.38, "mean_phonon_energy_meV": 16, "huang_rhys_factor": null, "classical_barrier_to_nonradiative_capture_eV": 0.7, "emission_peak_if_radiative_eV": 1.03, "emission_width_at_300_K_eV": 0.33}}, "ground_state": {"method": "r²SCAN+rVV10", "program": "our DFT code", "energy_above_hull_meV_per_atom": 0, "magnetic_order": "none"}, "notes_on_the_results": {"notes": ["Aligned by the mean electrostatic potential, HSE06's valence-band top lies 0.26 eV below r²SCAN+rVV10's, and its conduction-band bottom 0.22 eV above r²SCAN+rVV10's, whose gap is 1.85 eV with the supercell's settings. These values leave out spin–orbit coupling, which narrows the ground state's gap by 0.27 eV. Unless it is said below, a deep level stays put while those edges move, so its depth changes by that edge's shift.", "At a charge of −2, it has 4 Zn at 2.30 to 2.47 Å, where Te had 4 Zn at 2.63 Å, and lies 0.5 Å off the site, and 2 Zn atoms have moved 0.9 Å off their sites. At a charge of −1, with one unpaired electron and 61% of the atoms' spin on three Zn, it has 4 Zn at 2.39 to 2.55 Å, where Te had 4 Zn at 2.63 Å, and lies 0.4 Å off the site, and 2 Zn atoms have moved 0.8 to 1.0 Å off their sites. At a charge of 0, it has 4 Zn at 2.48 to 2.55 Å, where Te had 4 Zn at 2.63 Å, and lies 0.3 Å off the site, and 2 Zn atoms have moved 0.8 to 0.9 Å off their sites. At a charge of +1, with one unpaired electron and 60% of the atoms' spin on three Zn, it has 3 Zn at 2.48 to 2.87 Å, where Te had 4 Zn at 2.63 Å (of which 1 Zn is now 3.39 Å away), and lies 0.4 Å off the site. At a charge of +2, it has 3 Zn at 2.68 to 2.79 Å, where Te had 4 Zn at 2.63 Å (of which 1 Zn is now 4.33 Å away), and lies 1.1 Å off the site.", "At a charge of −1 the defect can capture a hole from the valence-band top, which frees 1.41 eV. The atoms then move, by 17.8 amu^½ Å in mass-weighted distance, and give 0.38 eV to phonons, so the emission peaks at 1.03 eV. By the forces that set off that motion, the phonons' mean energy is 16 meV, and so the Huang–Rhys factor is 24. That makes the band 0.18 eV wide at half its height in the cold, and 0.33 eV at 300 K. The two states' parabolas cross 0.70 eV up, which is the classical barrier to capture without light. Any error in HSE06's gap passes into these energies. Stiff modes rule the phonons' mean energy, and far softer ones the atoms' motion, so that Huang–Rhys factor can't be trusted. In our tests in GaN, this method's emission peaks were 0.15 to 0.9 eV too low.", "These further numbers aren't settled. At a charge of −1 the search for a trapped hole found one that is bound by 1.72 eV, but only 20% of it lies on its leading atom. The distortion that traps the hole costs 0.23 eV, so that its light would peak at 0.37 eV.", "At a charge of −3 and −4, where it isn't stable, the last carriers may be the band's own, which only so small a cell holds near the defect. The charge +1 is stable by only 0.03 eV, which is within this method's error, so it may not be stable at all. Only the nearest neighbours are listed, so longer bonds may be left out.", "Another form of this crystal is 1 meV per atom lower, so this one may be unstable to a distortion that this supercell can't hold."], "on_the_method": {"known_error": "This sort of defect wasn't checked systematically, but donors' levels deeper than 0.1 eV were 0.4 eV from measured ones on average, and anion vacancies' 0.6 eV; formation energies were 0.5 eV off for Schottky and Frenkel pairs, nearly all in halides, and a like calculation of neutral oxygen vacancies was 0.8 eV off."}}, "run_times": {"this_property": ["Our DFT code, r²SCAN single point, 2 runs (16 atoms): 14 s (27 k-points) and 42 s (162 k-points) on 4 vCPUs (AMD EPYC).", "Our DFT code, r²SCAN single point with band energies (16 atoms, 27 k-points, bands at 32 k-points): 18 s on 16 vCPUs (AMD EPYC).", "Our DFT code, r²SCAN single point with band energies (16 atoms, 27 k-points, bands at 3 k-points): 12 s on 4 vCPUs (AMD EPYC).", "Our DFT code, HSE06 single point with band energies (16 atoms, 27 k-points, bands at 1 k-point): 2.3 min on 16 vCPUs (Intel Xeon).", "Our DFT code, r²SCAN single point with band energies (16 atoms, 49 k-points, bands at 4 k-points): 15 s on 4 vCPUs (Intel Xeon).", "Our DFT code, r²SCAN DFPT Γ-point phonons, permittivity and Born charges with their ground state (16 atoms, 49 k-points, 200-point k-mesh for the density and further k-points of its own for the field's response): 2.6 min on 16 vCPUs (Intel Xeon).", "pydefect, finite-size charge corrections, 33 runs: 2 to 6 s each on 4 vCPUs (AMD EPYC), summing to 1.8 min.", "Its runs, timed or not, include those on the perfect crystal, and any on an element, but not those behind its hull of competing phases."]}}